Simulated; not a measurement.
{"formula": "Ba2Cu2Se2S", "space_group": "C2/m", "property": "spin–orbit splittings at the band edges", "method": {"name": "r²SCAN with spin–orbit coupling", "program": "dft", "known_error": "In our tests on 11 semiconductors with no atom heavier than tellurium, r²SCAN's split-off energies were typically 5% under the measured ones (in Carrier and Wei, arXiv:cond-mat/0403409), while its gaps are usually too narrow, and its spin splittings have had only one test against measurement (Sakano et al., arXiv:1205.3005)."}, "notes": ["The bands, and so the gap, were made self-consistent with spin–orbit coupling, with no atom moved.", "The crystal has an inversion, which with time reversal keeps every level twofold, so no band's spins are split.", "The remaining notes are on the crystal's structure and ground state.", "r²SCAN+rVV10 puts Cu's and Ag's filled d levels too high, so such a compound's gap is typically 0.6 to 1.1 eV too narrow, and can close."], "values": {"r²SCAN_gap_without_the_coupling_eV": 1.29, "r²SCAN_gap_with_the_coupling_eV": 1.26, "valence_top_at": "Γ", "conduction_bottom_at": "Γ", "valence_split_off_energy_eV": 0.13, "valence_spin_splitting_meV": 0, "valence_spin_splitting_coefficient_α_eV_Å": 0, "conduction_spin_splitting_meV": 0, "conduction_spin_splitting_coefficient_α_eV_Å": 0}, "structure": {"cell": {"a": 12.221, "b": 4.159, "c": 7.723, "beta": 121.17}, "sites": [["Ba", "4i", 0.4468, 0, 0.6869], ["Cu", "4i", 0.2122, 0, 0.0725], ["Se", "4i", 0.1839, 0, 0.7218], ["S", "2a", 0, 0, 0]], "relaxed_in": "r²SCAN+rVV10", "starting_structure": "a calculated one from the Alexandria database"}, "ground_state": {"method": "r²SCAN+rVV10", "program": "dft", "energy_above_hull_meV_per_atom": 59, "magnetic_order": "none"}, "notes_on_the_results": {"notes": ["Without the coupling, the valence edge at Γ has three levels within 190 meV. With it, the second pair of levels there lies 102 meV lower than the first, and the third 244 meV lower. That fits one threefold level which the crystal field has split, with a split-off energy of 135 meV, though the levels' orbitals weren't examined.", "Without the coupling, the conduction edge isn't a threefold level that lies clear of the other bands, so it gets no split-off energy."]}, "run_times": {"this_property": ["r²SCAN single point, 2 runs (7 atoms): 8 s (60 k-points) and 17 s (225 k-points) on 4 vCPUs (AMD EPYC).", "r²SCAN single point with band energies, 2 runs (7 atoms, 60 k-points): 7 s (bands at 10 k-points) and 19 s (bands at 110 k-points) on 4 vCPUs (AMD EPYC).", "r²SCAN+SOC single point with band energies (7 atoms, 60 k-points, with a search for the band edges over many further k-points): 10 s on 16 vCPUs (AMD EPYC).", "Together these used 6.1 vCPU-minutes."]}}